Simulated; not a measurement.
{"formula": "CaZr4O9", "space_group": "C2/m", "property": "elastic stiffness", "method": {"name": "r²SCAN, from the stresses under strains of about 1% with the atoms relaxed, at 0 K", "program": "dft", "known_error": "In our tests of r²SCAN on semiconductors and insulators without moments, the bulk modulus was typically 6% from the measured one (167 crystals), and the shear modulus 4%, mostly too high (57)."}, "notes": ["The constants are the independent ones, in Voigt's notation, with x along a and y in the plane of a and b.", "The first three moduli are a polycrystal's, as Hill's means of Reuss's and Voigt's bounds, and they give the sound speeds and the Debye temperature. The hydrostatic bulk modulus is a single crystal's, in the limit of zero pressure. The minimum conductivity is Cahill's estimate of what vibrations alone would carry in the same solid fully disordered, at high temperature, and isn't the crystal's.", "An elastically stable crystal can still have unstable vibrations.", "The remaining notes are on the crystal's structure and ground state.", "The gap in r²SCAN is typically 20 to 30% too narrow, by our tests."], "structure": {"cell": {"a": 32.681, "b": 3.473, "c": 6.134, "beta": 92.28}, "sites": [["Ca", "2a", 0, 0, 0], ["Ca", "2d", 0, 0.5, 0.5], ["Zr", "4i", 0.0873, 0, 0.6688], ["Zr", "4i", 0.1919, 0, 0.3962], ["Zr", "4i", 0.2934, 0, 0.1161], ["Zr", "4i", 0.3951, 0, 0.8257], ["O", "4i", 0.0263, 0, 0.6928], ["O", "4i", 0.0727, 0, 0.0606], ["O", "4i", 0.1286, 0, 0.3949], ["O", "4i", 0.182, 0, 0.7578], ["O", "4i", 0.2301, 0, 0.1196], ["O", "4i", 0.2842, 0, 0.4764], ["O", "4i", 0.3314, 0, 0.8397], ["O", "4i", 0.39, 0, 0.1828], ["O", "4i", 0.4318, 0, 0.5612]], "relaxed_in": "r²SCAN", "starting_structure": "a calculated one from the Alexandria database"}, "values": {"bulk_modulus_GPa": 154, "shear_modulus_GPa": 58.5, "young_modulus_GPa": 156, "poisson_ratio": 0.33, "elastically_stable": true, "elastic_constants_GPa": {"C11": 192, "C12": 109, "C13": 149, "C22": 268, "C23": 110, "C33": 225, "C44": 59.5, "C55": 87.9, "C66": 72.6, "C15": -29.4, "C25": -27.4, "C35": 3.2, "C46": -12.6}, "density_g_per_cm3": 5.24, "hydrostatic_bulk_modulus_GPa": 151, "bulk_modulus_bounds_GPa": [151, 158], "shear_modulus_bounds_GPa": [51.8, 65.2], "universal_anisotropy_index": 1.3, "bulk_over_shear_modulus": 2.64, "young_moduli_along_x_y_z_GPa": [79.1, 197, 97.9], "linear_compressibilities_along_x_y_z_per_TPa": [3.41, 2.04, 1.18], "longitudinal_sound_speed_km_per_s": 6.66, "transverse_sound_speed_km_per_s": 3.34, "mean_sound_speed_km_per_s": 3.75, "debye_temperature_K": 482, "minimum_lattice_thermal_conductivity_W_per_m_K": 1.4}, "ground_state": {"method": "r²SCAN", "program": "dft", "energy_above_hull_meV_per_atom": 102, "magnetic_order": "none"}, "notes_on_the_results": {"notes": ["The remaining notes are on the crystal's structure and ground state.", "Another structure of this formula, one from the Materials Project in space group C2/c, lies 98 meV per atom below the crystal."]}, "run_times": {"this_property": ["r²SCAN relaxation in a fixed cell for the elastic constants, 9 runs (28 atoms, 75 k-points): from 35 s (3 steps) to 2.0 min (6 steps) on 4 vCPUs, summing to 14 min."]}}